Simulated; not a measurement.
{"formula": "CrSbSe", "space_group": "P2_13", "property": "band gap and magnetic moments under pressure", "method": {"name": "r²SCAN, from cells of slightly less and more volume with the shape and atoms relaxed, at 0 K", "program": "dft", "known_error": "In our tests of r²SCAN on nine mostly stiff crystals without moments, the gap's dE/d ln V was on average 1.0 eV from the measured one and its dE/dP 7 meV per GPa, though a soft crystal's error per GPa can be many times that, and those tests say nothing of a magnet's slopes."}, "notes": ["The slopes leave out spin–orbit coupling, which can change them.", "The remaining notes are on the crystal's structure and ground state.", "r²SCAN can choose the wrong magnetic order, or give one to a crystal that really has none."], "caution": "The crystal's structure or ground state is in some doubt; see the notes after the results.", "structure": {"cell": {"a": 6.403}, "sites": [["Cr", "4a", 0.2627, 0.2627, 0.2627], ["Sb", "4a", 0.6282, 0.6282, 0.6282], ["Se", "4a", 0.866, 0.866, 0.866]], "relaxed_in": "r²SCAN", "starting_structure": "a calculated one from the Alexandria database"}, "values": {"gap_slope_with_pressure_meV_per_GPa": 29.8, "gap_slope_with_log_volume_eV": -2.22, "least_direct_gap_slope_with_log_volume_eV": -1.55, "log_moment_slope_with_log_volume": 0.57, "hydrostatic_bulk_modulus_GPa": 74.7}, "ground_state": {"method": "r²SCAN", "program": "dft", "energy_above_hull_meV_per_atom": 95, "band_gap_eV": 0.74, "band_gap_with_spin_orbit_eV": 0.69, "magnetic_order": "ferromagnetic"}, "notes_on_the_results": {"notes": ["With 2% less and more volume (steps of 0.02 in ln V), and the shape and atoms relaxed, in the same magnetic order, the pressure changes by +1.57 and −1.42 GPa, which is a bulk modulus of 74.7 GPa.", "The r²SCAN gap changes by +44 meV when squeezed and by −44 meV when stretched, so dE/d ln V is −2.22 eV and dE/dP is 29.8 meV per GPa.", "The least direct gap changes by +31 meV when squeezed and by −31 meV when stretched, so its dE/d ln V is −1.55 eV and its dE/dP is 20.7 meV per GPa.", "The integral of the spin density's size, which is 1.27 μB per atom, changes by −1.12% when squeezed and by +1.16% when stretched, so d ln m/d ln V is 0.57. The net moment doesn't change.", "The remaining notes are on the crystal's structure and ground state.", "Without a U, the gap in r²SCAN of a compound with moments on an open d shell can be several times too narrow."]}, "run_times": {"this_property": ["r²SCAN relaxation in a fixed cell, 3 runs (12 atoms, 128 k-points, spin-polarised): from 13 s (1 step) to 24 s (4 steps) on 16 vCPUs (AMD EPYC), summing to 54 s.", "r²SCAN single point with band energies, 3 runs (12 atoms, 128 k-points, bands at 36 k-points, spin-polarised): 15 to 16 s each on 16 vCPUs (AMD EPYC), summing to 46 s.", "Together these used 27 vCPU-minutes."]}}